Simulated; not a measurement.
{"formula": "Ca6GaN5", "space_group": "P6_3/mcm", "property": "elastic stiffness", "method": {"name": "r²SCAN, from the stresses under strains of about 1% with the atoms relaxed, at 0 K", "program": "dft", "known_error": "In our tests of r²SCAN on semiconductors and insulators without moments, the bulk modulus was typically 6% from the measured one (167 crystals), and the shear modulus 4%, mostly too high (57)."}, "notes": ["The constants are the independent ones, in Voigt's notation, with x along a and y in the plane of a and b.", "The first three moduli are a polycrystal's, as Hill's means of Reuss's and Voigt's bounds, and they give the sound speeds and the Debye temperature. The hydrostatic bulk modulus is a single crystal's, in the limit of zero pressure. The minimum conductivity is Cahill's estimate of what vibrations alone would carry in the same solid fully disordered, at high temperature, and isn't the crystal's.", "An elastically stable crystal can still have unstable vibrations."], "caution": "Some of these results are doubtful; see the notes after them.", "structure": {"cell": {"a": 6.287, "c": 12.131}, "sites": [["Ca", "12k", 0.4099, 0, 0.1228], ["Ga", "2a", 0, 0, 0.25], ["N", "4d", "1/3", "2/3", 0], ["N", "6g", 0.7036, 0, 0.25]], "relaxed_in": "r²SCAN", "starting_structure": "a calculated one from the Materials Project"}, "values": {"bulk_modulus_GPa": 78.6, "shear_modulus_GPa": 34.1, "young_modulus_GPa": 89.3, "poisson_ratio": 0.31, "elastically_stable": true, "elastic_constants_GPa": {"C11": 155, "C12": 56.7, "C13": 29.6, "C33": 166, "C44": 16.1}, "density_g_per_cm3": 3.04, "hydrostatic_bulk_modulus_GPa": 78.6, "bulk_modulus_bounds_GPa": [78.6, 78.6], "shear_modulus_bounds_GPa": [27.9, 40.2], "universal_anisotropy_index": 2.2, "bulk_over_shear_modulus": 2.31, "young_moduli_along_x_y_z_GPa": [132, 132, 158], "linear_compressibilities_along_x_y_z_per_TPa": [4.09, 4.09, 4.55], "longitudinal_sound_speed_km_per_s": 6.39, "transverse_sound_speed_km_per_s": 3.35, "mean_sound_speed_km_per_s": 3.74, "debye_temperature_K": 431, "minimum_lattice_thermal_conductivity_W_per_m_K": 1.1}, "ground_state": {"method": "r²SCAN", "program": "dft", "energy_above_hull_meV_per_atom": 0, "magnetic_order": "none"}, "notes_on_the_results": {"notes": ["The crystal is so anisotropic that its polycrystal's shear modulus, and what follows from that, is only a rough guide.", "The remaining notes are on the crystal's structure and ground state.", "At its size, the gap in r²SCAN is typically 20 to 40% too narrow, by our tests, and can be under half the real one."]}, "run_times": {"this_property": ["r²SCAN relaxation in a fixed cell for the elastic constants, 5 runs (24 atoms, 75 k-points): from 7 s (1 step) to 21 s (4 steps) on 16 vCPUs (AMD EPYC), summing to 70 s."]}}